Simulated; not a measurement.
{"material": "YS on GaN(0001)", "family": "contacts to nitride semiconductors", "design": {"semiconductor": "GaN", "face": "(0001)", "contact": "YS"}, "name": "YS on GaN(0001)", "semiconductor": "GaN", "semiconductor_face": "(0001)", "contact": "YS", "contact_structure": "relaxed from COD 1539528", "contact_space_group": "Fm-3m", "spin": "none, so any magnetic order is left out", "terminating_element": null, "segregated_element": null, "method": "Periodic cells of alternating semiconductor and contact, each with two interfaces and its own orientation of the contact, which takes the strain. The learned potential PET-MAD chose each cell's endings and arrangement. Our DFT code then relaxed all but the semiconductor's middle in r²SCAN (PAW, 480 eV). A barrier joins r²SCAN's Fermi level to the bulk's HSE06 band edges through the electrostatic potential in that middle, with spin–orbit coupling in the valence edge. It is the named face's, and the interface energy is the mean of that face's and the opposite one's. The interface energy is against the bulk semiconductor and the strained contact, whose strain energy is the learned potential's, at the chemical potentials given, which are in the middle of any range that is left free, and against the pure element for any added atoms. That with no reservoir has each cell at the potentials that favour it least, of those that the two crystals allow. A relaxation has settled once its forces are under 0.12 eV/Å and the next step promises under 0.03 eV, or once they are under 0.35 eV/Å and two steps have gained under 0.03 eV.", "check_against_measurements": {"summary": "This method failed its comparison with measurements on such contacts. Against published electron barriers of 13 contacts on GaN and AlN, it was 1.16 eV off (root mean square), though studies of n-type and p-type layers differ by more than that among themselves. Within one study, the difference between two contacts was 1.00 eV off, which is worse than the 0.42 eV of predicting none. AlGaN₂, BN, most compounds and interface energies are unchecked. That comparison came before the search was made to favour stoichiometric faces, and a rerun of most of its cases was still worse than predicting none. The calculated gaps of GaN and AlN are 3.15 and 5.61 eV, against a measured 3.43 (Liu et al., MRS Proceedings) and 6.02 (Physical Review B 82, 075208, 2010). So these values are this method's, and aren't known to be a real contact's.", "properties": {}}, "notes": ["on this polar face the barrier is rough, as the potential's slope in the semiconductor's middle is followed in a straight line to the face", "every interface is clean and at 0 K; the search lets the outer 3 to 4 Å of each crystal mix, which for a reactive metal can take up most or all of the contact, as that may be only 11 Å thick", "the search is short and can miss the lowest arrangement, and the barriers have no image lowering or band bending", "the k-mesh is shifted to leave out the zone's centre, so states at a band's very edge aren't sampled; a negative barrier means that the Fermi level lies in the band, and its size is rough", "VASP supplied the band edges' small steps from the k-mesh to the true extrema, and the spin–orbit shift", "in choosing the cells, any more or less N than a stoichiometric face has was priced at whichever end of the semiconductor's range of chemical potentials favours it least", "the search could add or remove outer atoms, so the element that meets the contact needn't be the one that usually ends this face"], "caution": "Some of these results are doubtful; see the notes after them.", "electron_barrier_eV": 1.52, "hole_barrier_eV": 1.63, "hse06_band_gap_eV": 3.15, "interface_energy_J_per_m2": 0.75, "interface_energy_with_no_reservoir_J_per_m2": 1.47, "values_are": "means over the cells", "cells_without_a_result": 0, "barrier_standard_error_eV": 0.5, "barrier_standard_error_is": "from these cells' scatter", "chemical_potentials_against_the_elements_eV": {"Ga": -0.65, "N": -0.65, "Y": -2.28, "S": -2.28}, "cells": [{"contact_face": "(111)", "contact_strains_percent": [-5.8, -5.8], "area_angstrom2": 35.2, "formula": "Ga32N34S12Y14", "electron_barrier_eV": 1.01, "hole_barrier_eV": 2.14, "interface_energy_J_per_m2": 0.62, "rough_electron_barrier_at_the_opposite_face_eV": 0.24, "depth_of_the_deepest_atom_whose_bonding_differs_from_the_bulks_angstrom": 5.1, "k_mesh": [6, 6, 1], "largest_force_eV_per_angstrom": 0.159, "relaxation_settled": false, "thickest_mixed_layer_angstrom": 0.0, "contact_atoms": 26, "contact_atoms_over_3.6_angstrom_from_the_semiconductors": 15, "structure_from_the_learned_potential": {"lattice_angstrom": [[6.377, 0.0, 0.0], [-3.188, 5.523, 0.0], [-0.405, 1.581, 37.272]], "species": ["S", "S", "S", "Y", "Y", "N", "N", "N", "N", "Ga", "Ga", "Ga", "Ga", "N", "N", "N", "N", "Ga", "Ga", "Ga", "Ga", "N", "N", "N", "N", "Ga", "Ga", "Ga", "Ga", "N", "N", "N", "N", "Ga", "Ga", "Ga", "Ga", "N", "N", "N", "N", "Ga", "Ga", "Ga", "Ga", "N", "N", "N", "N", "Ga", "Ga", "Ga", "Ga", "N", "N", "N", "N", "Ga", "Ga", "Ga", "Ga", "Ga", "N", "N", "N", "Ga", "Ga", "Ga", "N", "N", "N", "Y", "Y", "Y", "S", "S", "S", "Y", "Y", "Y", "S", "S", "S", "Y", "Y", "Y", "S", "S", "S", "Y", "Y", "Y"], "cartesian_positions_angstrom": [[-0.522, 2.738, -14.215], [2.638, 4.614, -14.214], [2.683, 0.939, -14.215], [-1.588, 4.604, -12.572], [4.787, 0.923, -12.348], [0.024, -0.0, -10.859], [-1.599, 2.78, -10.858], [-0.009, 5.506, -10.858], [1.599, 2.762, -10.702], [0.075, 1.886, -10.078], [1.599, 4.522, -10.078], [3.121, 1.881, -10.078], [-1.591, 4.602, -9.907], [-0.008, 1.838, -8.13], [1.599, 4.615, -8.13], [3.2, 1.835, -8.13], [-1.592, 4.604, -8.048], [1.597, 2.763, -7.477], [6.355, 0.017, -7.442], [3.216, 0.015, -7.442], [4.784, 2.735, -7.442], [-0.001, 0.002, -5.509], [4.784, 2.759, -5.509], [0.004, 5.524, -5.51], [1.596, 2.762, -5.529], [1.596, 4.599, -4.861], [3.186, 1.844, -4.861], [-1.593, 4.603, -4.865], [0.005, 1.844, -4.861], [1.594, 4.602, -2.917], [3.188, 1.841, -2.917], [-1.594, 4.602, -2.917], [0.0, 1.841, -2.917], [0.0, 0.0, -2.277], [4.783, 2.761, -2.277], [0.0, 5.522, -2.277], [1.594, 2.761, -2.277], [0.0, 0.0, -0.32], [4.783, 2.761, -0.32], [0.0, 5.522, -0.32], [1.594, 2.761, -0.32], [1.594, 4.602, 0.32], [3.188, 1.841, 0.32], [-1.594, 4.602, 0.32], [0.0, 1.841, 0.32], [1.594, 4.602, 2.277], [3.188, 1.841, 2.277], [-1.594, 4.602, 2.277], [0.0, 1.841, 2.277], [0.0, 0.0, 2.917], [4.783, 2.761, 2.917], [0.0, 5.522, 2.917], [1.594, 2.761, 2.917], [-0.003, 0.005, 4.912], [4.778, 2.754, 4.892], [-0.002, 5.519, 4.878], [1.594, 2.762, 4.88], [1.6, 4.602, 5.53], [3.181, 1.838, 5.486], [-1.597, 4.59, 5.486], [-0.002, 1.853, 5.51], [0.379, 5.322, 7.786], [-1.464, 4.568, 7.46], [3.16, 1.806, 7.491], [0.061, 1.988, 7.506], [1.67, 3.17, 7.902], [4.742, 2.74, 8.184], [0.853, 0.484, 8.292], [1.18, 4.323, 9.674], [4.428, 2.551, 10.08], [1.163, 0.635, 10.124], [3.347, 0.669, 10.799], [0.132, 2.529, 10.874], [3.297, 4.319, 10.894], [5.423, 0.66, 12.797], [-0.916, 4.361, 12.799], [2.258, 2.494, 12.794], [1.187, 0.661, 14.558], [4.382, 2.507, 14.559], [1.195, 4.34, 14.568], [3.321, 4.346, 16.226], [3.318, 0.665, 16.221], [0.13, 2.503, 16.226], [2.256, 2.504, 17.931], [-0.931, 4.343, 17.932], [5.444, 0.662, 17.932], [1.195, 0.664, 19.644], [4.382, 2.505, 19.652], [1.195, 4.345, 19.641], [3.31, 4.35, 21.32], [3.319, 0.65, 21.319], [0.14, 2.508, 21.319]]}, "structure_relaxed_in_r2scan": {"lattice_angstrom": [[6.377, 0.0, 0.0], [-3.188, 5.523, 0.0], [-0.191, 1.357, 37.286]], "species": ["S", "S", "S", "Y", "Y", "N", "N", "N", "N", "Ga", "Ga", "Ga", "Ga", "N", "N", "N", "N", "Ga", "Ga", "Ga", "Ga", "N", "N", "N", "N", "Ga", "Ga", "Ga", "Ga", "N", "N", "N", "N", "Ga", "Ga", "Ga", "Ga", "N", "N", "N", "N", "Ga", "Ga", "Ga", "Ga", "N", "N", "N", "N", "Ga", "Ga", "Ga", "Ga", "N", "N", "N", "N", "Ga", "Ga", "Ga", "Ga", "Ga", "N", "N", "N", "Ga", "Ga", "Ga", "N", "N", "N", "Y", "Y", "Y", "S", "S", "S", "Y", "Y", "Y", "S", "S", "S", "Y", "Y", "Y", "S", "S", "S", "Y", "Y", "Y"], "cartesian_positions_angstrom": [[-0.518, 2.728, -14.181], [2.622, 4.589, -14.18], [2.661, 0.941, -14.178], [-1.6, 4.589, -12.615], [4.773, 0.912, -12.411], [0.016, 0.003, -10.829], [-1.607, 2.773, -10.827], [-0.006, 5.506, -10.825], [1.593, 2.762, -10.674], [0.056, 1.88, -10.091], [1.598, 4.532, -10.087], [3.124, 1.873, -10.086], [-1.596, 4.604, -9.93], [-0.011, 1.836, -8.115], [1.597, 4.613, -8.113], [3.198, 1.832, -8.113], [-1.594, 4.602, -8.052], [1.594, 2.76, -7.49], [6.356, 0.014, -7.449], [3.211, 0.01, -7.449], [4.782, 2.736, -7.45], [-0.004, 0.002, -5.505], [4.78, 2.761, -5.506], [-0.001, 5.524, -5.505], [1.592, 2.762, -5.526], [1.592, 4.599, -4.866], [3.182, 1.844, -4.866], [-1.597, 4.603, -4.867], [0.001, 1.844, -4.866], [1.594, 4.602, -2.917], [3.188, 1.841, -2.917], [-1.594, 4.602, -2.917], [0.0, 1.841, -2.917], [0.0, 0.0, -2.277], [4.783, 2.761, -2.277], [0.0, 5.522, -2.277], [1.594, 2.761, -2.277], [0.0, 0.0, -0.32], [4.783, 2.761, -0.32], [0.0, 5.522, -0.32], [1.594, 2.761, -0.32], [1.594, 4.602, 0.32], [3.188, 1.841, 0.32], [-1.594, 4.602, 0.32], [0.0, 1.841, 0.32], [1.594, 4.602, 2.277], [3.188, 1.841, 2.277], [-1.594, 4.602, 2.277], [0.0, 1.841, 2.277], [0.0, 0.0, 2.917], [4.783, 2.761, 2.917], [0.0, 5.522, 2.917], [1.594, 2.761, 2.917], [-0.024, -0.001, 4.899], [4.801, 2.764, 4.86], [-0.016, 5.546, 4.875], [1.57, 2.776, 4.844], [1.571, 4.595, 5.577], [3.176, 1.894, 5.466], [-1.611, 4.595, 5.501], [0.007, 1.844, 5.534], [0.273, 5.523, 7.853], [-1.487, 4.561, 7.437], [3.164, 2.0, 7.391], [0.113, 1.958, 7.509], [1.676, 3.187, 8.013], [4.803, 2.709, 8.193], [0.762, 0.392, 8.354], [1.583, 3.834, 9.87], [4.681, 2.33, 10.083], [1.315, 0.384, 10.14], [3.596, 0.387, 10.67], [0.375, 2.257, 10.971], [3.546, 4.03, 10.991], [5.619, 0.407, 12.864], [-0.668, 4.123, 12.877], [2.486, 2.22, 12.897], [1.394, 0.394, 14.6], [4.597, 2.261, 14.603], [1.431, 4.112, 14.604], [3.54, 4.1, 16.271], [3.52, 0.417, 16.27], [0.342, 2.25, 16.283], [2.492, 2.307, 17.968], [-0.719, 4.117, 17.968], [5.631, 0.381, 17.958], [1.403, 0.44, 19.689], [4.599, 2.273, 19.689], [1.407, 4.121, 19.67], [3.499, 4.103, 21.4], [3.534, 0.41, 21.395], [0.353, 2.3, 21.384]]}}, {"contact_face": "(100)", "contact_strains_percent": [-0.1, -3.8], "area_angstrom2": 44.0, "formula": "Ga44N45S15Y15", "electron_barrier_eV": 2.02, "hole_barrier_eV": 1.13, "interface_energy_J_per_m2": 0.87, "rough_electron_barrier_at_the_opposite_face_eV": 0.07, "depth_of_the_deepest_atom_whose_bonding_differs_from_the_bulks_angstrom": 5.2, "k_mesh": [6, 4, 1], "largest_force_eV_per_angstrom": 0.069, "relaxation_settled": true, "thickest_mixed_layer_angstrom": 0.0, "contact_atoms": 30, "contact_atoms_over_3.6_angstrom_from_the_semiconductors": 18, "structure_from_the_learned_potential": {"lattice_angstrom": [[0.0, 5.523, 0.0], [-7.971, -2.761, 0.0], [2.133, -0.931, 38.391]], "species": ["Y", "Y", "Y", "S", "S", "S", "S", "S", "S", "Y", "Y", "Y", "N", "N", "N", "N", "N", "Ga", "Ga", "Ga", "Ga", "Ga", "N", "N", "N", "N", "N", "Ga", "Ga", "Ga", "Ga", "Ga", "N", "N", "N", "N", "N", "Ga", "Ga", "Ga", "Ga", "Ga", "N", "N", "N", "N", "N", "Ga", "Ga", "Ga", "Ga", "Ga", "N", "N", "N", "N", "N", "Ga", "Ga", "Ga", "Ga", "Ga", "N", "N", "N", "N", "N", "Ga", "Ga", "Ga", "Ga", "Ga", "N", "N", "N", "N", "N", "Ga", "Ga", "Ga", "Ga", "Ga", "N", "Ga", "Ga", "N", "N", "Ga", "N", "N", "Ga", "Ga", "Ga", "Ga", "N", "N", "N", "Ga", "Ga", "N", "N", "Y", "Y", "Y", "S", "S", "S", "Y", "S", "S", "Y", "Y", "S", "Y", "Y", "Y", "S", "S", "S"], "cartesian_positions_angstrom": [[-4.784, -1.502, -16.369], [-2.131, 1.258, -16.366], [-7.44, 1.258, -16.339], [-4.785, 1.257, -16.308], [-2.128, 4.02, -16.267], [-7.443, -1.503, -16.286], [-4.786, -1.576, -13.634], [-2.114, 1.254, -13.606], [-7.454, 1.255, -13.591], [-7.404, -1.516, -12.662], [-2.168, 4.001, -12.666], [-4.781, 1.087, -12.466], [-3.21, -0.06, -10.856], [-6.349, -0.059, -10.854], [-4.778, 2.62, -10.752], [-1.572, 2.871, -10.728], [-0.016, 0.112, -10.724], [-4.779, -1.033, -10.108], [-3.118, 1.819, -10.063], [-6.439, 1.82, -10.063], [-1.568, 4.703, -9.966], [-0.017, 1.943, -9.963], [-4.779, -0.938, -8.154], [-3.168, 1.829, -8.128], [-6.391, 1.829, -8.128], [-1.593, 4.624, -8.068], [-7.967, -0.898, -8.066], [-4.78, 2.75, -7.485], [-3.208, -0.002, -7.452], [-6.351, -0.001, -7.451], [-1.602, 2.771, -7.432], [-7.958, -2.752, -7.433], [-6.368, 0.0, -5.514], [-3.194, -0.0, -5.514], [-4.781, 2.758, -5.535], [0.005, 0.002, -5.502], [-1.597, 2.763, -5.502], [0.004, 1.846, -4.862], [-4.781, -0.927, -4.864], [-6.369, 1.841, -4.864], [-1.595, 4.607, -4.862], [-3.192, 1.841, -4.864], [0.0, 1.841, -2.917], [-4.783, -0.92, -2.917], [-6.377, 1.841, -2.917], [-1.594, 4.602, -2.917], [-3.188, 1.841, -2.917], [-6.377, 0.0, -2.277], [-3.188, 0.0, -2.277], [-4.783, 2.761, -2.277], [0.0, 0.0, -2.277], [-1.594, 2.761, -2.277], [-6.377, 0.0, -0.32], [-3.188, 0.0, -0.32], [-4.783, 2.761, -0.32], [0.0, 0.0, -0.32], [-1.594, 2.761, -0.32], [0.0, 1.841, 0.32], [-4.783, -0.92, 0.32], [-6.377, 1.841, 0.32], [-1.594, 4.602, 0.32], [-3.188, 1.841, 0.32], [0.0, 1.841, 2.277], [-4.783, -0.92, 2.277], [-6.377, 1.841, 2.277], [-1.594, 4.602, 2.277], [-3.188, 1.841, 2.277], [-6.377, 0.0, 2.917], [-3.188, 0.0, 2.917], [-4.783, 2.761, 2.917], [0.0, 0.0, 2.917], [-1.594, 2.761, 2.917], [-6.349, 0.025, 4.946], [-3.169, -0.06, 4.801], [-4.809, 2.701, 4.801], [-0.003, 0.067, 4.954], [-1.625, 2.787, 4.944], [-0.003, 1.951, 5.585], [-4.73, -0.997, 5.511], [-6.381, 1.887, 5.569], [-1.596, 4.648, 5.569], [-3.247, 1.766, 5.51], [-0.003, 2.266, 7.625], [-3.316, 0.599, 7.744], [-4.658, 3.357, 7.745], [-1.635, 4.975, 7.615], [-6.34, 2.215, 7.613], [-0.002, 0.418, 8.156], [-3.28, 2.31, 8.687], [-4.697, -0.452, 8.682], [-1.569, 3.196, 8.418], [-6.407, 0.436, 8.417], [-1.586, 5.246, 10.648], [-6.392, 2.485, 10.65], [-0.003, 0.633, 10.186], [-1.587, 3.411, 10.48], [-6.39, 0.65, 10.479], [-3.284, 2.438, 10.614], [-4.693, -0.324, 10.611], [-3.094, 0.612, 11.337], [-4.883, 3.374, 11.339], [-0.003, 2.448, 11.692], [-2.717, 0.362, 13.636], [-5.258, 3.123, 13.638], [-0.003, 5.766, 13.535], [-2.532, 3.099, 13.772], [-5.443, 0.336, 13.779], [-7.969, 3.074, 16.478], [-2.654, 0.327, 16.435], [-5.315, 3.089, 16.44], [-2.64, 3.087, 16.57], [-5.327, 0.326, 16.577], [-7.969, 0.314, 16.477], [-5.311, 3.084, 19.244], [-2.652, 0.322, 19.234], [-7.967, 0.323, 19.279], [-2.651, 3.084, 19.297], [-7.967, 3.085, 19.254], [-5.313, 0.324, 19.313]]}, "structure_relaxed_in_r2scan": {"lattice_angstrom": [[0.0, 5.523, 0.0], [-7.971, -2.761, 0.0], [2.126, -0.905, 38.352]], "species": ["Y", "Y", "Y", "S", "S", "S", "S", "S", "S", "Y", "Y", "Y", "N", "N", "N", "N", "N", "Ga", "Ga", "Ga", "Ga", "Ga", "N", "N", "N", "N", "N", "Ga", "Ga", "Ga", "Ga", "Ga", "N", "N", "N", "N", "N", "Ga", "Ga", "Ga", "Ga", "Ga", "N", "N", "N", "N", "N", "Ga", "Ga", "Ga", "Ga", "Ga", "N", "N", "N", "N", "N", "Ga", "Ga", "Ga", "Ga", "Ga", "N", "N", "N", "N", "N", "Ga", "Ga", "Ga", "Ga", "Ga", "N", "N", "N", "N", "N", "Ga", "Ga", "Ga", "Ga", "Ga", "N", "Ga", "Ga", "N", "N", "Ga", "N", "N", "Ga", "Ga", "Ga", "Ga", "N", "N", "N", "Ga", "Ga", "N", "N", "Y", "Y", "Y", "S", "S", "S", "Y", "S", "S", "Y", "Y", "S", "Y", "Y", "Y", "S", "S", "S"], "cartesian_positions_angstrom": [[-4.784, -1.523, -16.327], [-2.132, 1.245, -16.331], [-7.442, 1.248, -16.308], [-4.786, 1.238, -16.26], [-2.129, 4.006, -16.198], [-7.444, -1.515, -16.225], [-4.788, -1.586, -13.592], [-2.124, 1.245, -13.57], [-7.446, 1.248, -13.559], [-7.414, -1.536, -12.694], [-2.161, 3.984, -12.701], [-4.783, 1.095, -12.497], [-3.213, -0.053, -10.83], [-6.351, -0.052, -10.827], [-4.781, 2.621, -10.73], [-1.581, 2.873, -10.724], [-0.011, 0.114, -10.72], [-4.782, -1.028, -10.118], [-3.126, 1.818, -10.071], [-6.437, 1.819, -10.07], [-1.575, 4.7, -9.986], [-0.017, 1.941, -9.982], [-4.782, -0.937, -8.141], [-3.169, 1.83, -8.117], [-6.394, 1.831, -8.116], [-1.594, 4.625, -8.07], [-7.97, -0.897, -8.067], [-4.781, 2.75, -7.49], [-3.207, -0.002, -7.456], [-6.356, -0.002, -7.456], [-1.602, 2.773, -7.439], [-7.962, -2.75, -7.44], [-6.37, 0.0, -5.512], [-3.194, 0.0, -5.513], [-4.782, 2.759, -5.532], [0.004, 0.004, -5.503], [-1.597, 2.765, -5.502], [0.003, 1.846, -4.86], [-4.782, -0.927, -4.862], [-6.371, 1.841, -4.862], [-1.596, 4.608, -4.86], [-3.193, 1.841, -4.862], [0.0, 1.841, -2.917], [-4.783, -0.92, -2.917], [-6.377, 1.841, -2.917], [-1.594, 4.602, -2.917], [-3.188, 1.841, -2.917], [-6.377, 0.0, -2.277], [-3.188, 0.0, -2.277], [-4.783, 2.761, -2.277], [0.0, 0.0, -2.277], [-1.594, 2.761, -2.277], [-6.377, 0.0, -0.32], [-3.188, 0.0, -0.32], [-4.783, 2.761, -0.32], [0.0, 0.0, -0.32], [-1.594, 2.761, -0.32], [0.0, 1.841, 0.32], [-4.783, -0.92, 0.32], [-6.377, 1.841, 0.32], [-1.594, 4.602, 0.32], [-3.188, 1.841, 0.32], [0.0, 1.841, 2.277], [-4.783, -0.92, 2.277], [-6.377, 1.841, 2.277], [-1.594, 4.602, 2.277], [-3.188, 1.841, 2.277], [-6.377, 0.0, 2.917], [-3.188, 0.0, 2.917], [-4.783, 2.761, 2.917], [0.0, 0.0, 2.917], [-1.594, 2.761, 2.917], [-6.35, 0.026, 4.925], [-3.171, -0.076, 4.781], [-4.802, 2.685, 4.781], [-0.001, 0.064, 4.945], [-1.623, 2.786, 4.925], [-0.001, 1.96, 5.575], [-4.724, -1.019, 5.522], [-6.367, 1.891, 5.57], [-1.607, 4.652, 5.57], [-3.25, 1.742, 5.522], [-0.004, 2.294, 7.62], [-3.33, 0.669, 7.727], [-4.649, 3.431, 7.727], [-1.629, 4.998, 7.624], [-6.349, 2.236, 7.624], [-0.003, 0.442, 8.135], [-3.295, 2.362, 8.712], [-4.684, -0.399, 8.713], [-1.576, 3.222, 8.42], [-6.403, 0.46, 8.42], [-1.584, 5.304, 10.618], [-6.397, 2.543, 10.62], [-0.005, 0.703, 10.175], [-1.591, 3.47, 10.503], [-6.39, 0.709, 10.506], [-3.29, 2.5, 10.618], [-4.69, -0.262, 10.619], [-3.084, 0.667, 11.353], [-4.896, 3.428, 11.354], [-0.006, 2.49, 11.673], [-2.717, 0.375, 13.619], [-5.262, 3.136, 13.62], [-0.003, 5.823, 13.567], [-2.542, 3.122, 13.803], [-5.436, 0.358, 13.808], [-7.974, 3.1, 16.47], [-2.662, 0.344, 16.44], [-5.314, 3.111, 16.446], [-2.635, 3.105, 16.556], [-5.341, 0.349, 16.561], [-7.973, 0.34, 16.493], [-5.32, 3.097, 19.254], [-2.656, 0.345, 19.244], [-7.974, 0.338, 19.282], [-2.657, 3.106, 19.293], [-7.974, 3.1, 19.255], [-5.321, 0.335, 19.304]]}}], "notes_on_the_results": {"notes": ["the relaxation of cell 1 stopped before it had settled, so those values aren't a fully relaxed interface's", "the search could add or remove atoms at the chemical potentials given, as if from a reservoir, and the interface energy includes what that gained; had the two crystals been their only source, with pure elements left over, the same cells would give 1.47 J/m², or less if those elements reacted in turn"]}, "run_times": ["structure search with the learned potential PET-MAD, 2 runs (92 to 119 atoms): 463 to 517 s each on 16 vCPUs (AMD EPYC).", "r²SCAN relaxation in our DFT code, 2 runs (92 to 119 atoms): 290 to 418 s each on 16 vCPUs (Intel Xeon).", "r²SCAN single point in our DFT code (92 atoms): 459 s on 16 vCPUs (Intel Xeon).", "r²SCAN single point in our DFT code (119 atoms): 216 s on 16 vCPUs (Intel Xeon)."]}